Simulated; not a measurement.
{"step": "Ti(CH3)Cl3* → Ti(CH3)Cl2* + Cl*", "covered_by": "Cl*, 14 in the cell, or 10.0 a nm²", "face": "Al₃Ti(110)", "about": "Part of a network of reactions for the thermal atomic layer deposition of Al3Ti on itself. The slab was cut from the crystal at rev-vdW-DF2's lattice (a = 3.833, c = 8.610 Å), and is 8.1 Å thick, with its lowest 57% of atoms held and Al outermost. In rev-vdW-DF2 it had the lowest surface energy of 23 endings of 9 low-index faces that aren't polar, each in its smallest cell, at chemical potentials midway between those of the film's equilibria with its two neighbouring solids. In rev-vdW-DF2's tests of this slab with Cl, CO and an adatom, a finer k-mesh than the energies' moved an energy of adsorption by up to 0.03 eV (1.9%), a wider cell (where the site was the same) by 0.007 eV (0.5%), and more held layers by 0.07 eV (4.5%), where the percentages are of those energies' mean size.", "method": "Plane-wave PAW DFT in our DFT code. rev-vdW-DF2 made the structures and vibrations, from starts that learned potentials proposed, and r²SCAN+rVV10, optB88-vdW and RPBE are single points on those structures. optB88-vdW is close kin to rev-vdW-DF2, so their agreement shows little. RPBE has no dispersion, so it binds large fragments too weakly, to the slab and to each other. A star marks what is adsorbed. Energies are electronic, with no zero-point energy unless they say so. PET-MAD ran with D3 dispersion. The slab is Al66Ti18, with its lowest 48 atoms held, in a cell of 1.40 nm² by 30 Å, with a dipole correction. Its k-mesh is 2×2 shifted for structures and 3×3 shifted for energies, which are extrapolated from a Gaussian smearing of 0.2 eV. Each energy had a search for lower electronic states. rev-vdW-DF2's also tested for a magnet, and the other methods have spin only where it found one. In a bond or a structure the slab's atoms are marked (s) and the layer's (l), and z is from the slab's highest atom under the layer alone. Atoms count as bonded within 1.22 times the sum of their covalent radii plus 0.1 Å, and hollows of different stacking aren't told apart. Wavenumbers are with the slab held still, so by the reduced mass the stretch of a bond to one of its atoms is too low, by up to about half where that atom is much the lighter. The layer is held still too, so the stretch of a heavy atom's bond to one of its light atoms can be several times too low. The layer's copies are spectators, and whatever the equation names is added to them. Every structure has that same count, which stay whole on the slab but are arranged anew, and its energy is taken against the layer alone, as its own search arranged it, which needn't be the lowest way. What is added can squeeze the spectators into the rest of a small cell, which can cost more than on a wide face at this coverage. Only a metal atom that is added, bare or in a complex, may bond to spectators, and not if one of its ligands is their like. Any other bond to one counts as another species, and so as another step. Whether such a layer would form, or last at a process's temperature, isn't tested here. Each reactant and product is at its lowest found, in a cell of its own with the whole layer. But Ti(CH3)Cl3* was sought by landing the free molecule, so a lower form may lie behind a barrier. A path may pass through such a form, and the values still count from the given one.", "the_layer_alone_in_rev-vdW-DF2": {"copies_by_their_bonds": {"Cl to 2 Al": 10, "Cl to 2 Al and 1 Ti": 4}, "it_rebuilds_the_face": "It moves atoms of the slab by up to about 1.5 Å."}, "search": "The learned potential PET-MAD began 36 scans and 80 guesses with the bonds half made, tried tops in 192 further arrangements of the spectators, and refined the lowest.", "known_errors": ["Against 15 barriers of small molecules on Ru, Rh, Ir and NiAl, derived from measurements (three are those of functionals that match molecular beams, one of them RPBE), the mean absolute error was 0.41 eV (46% of the mean size) in rev-vdW-DF2, 0.50 (55%) in r²SCAN+rVV10, 0.35 (39%) in optB88-vdW and 0.16 (18%) in RPBE. On average rev-vdW-DF2 put the 7 from the gas 0.56 eV (77%) too low, the 5 splittings on the surface 0.29 eV (31%) too low and the 3 recombinations 0.28 eV (22%) too high. In rev-vdW-DF2, 29 differences between them of over 0.2 eV (0.87 on average) were 58% off, and 86% had the right sign. So rev-vdW-DF2 missed our pass mark (0.2 eV and 25%, with differences under 50% off and 85% right in sign). RPBE met it. Trends between faces are barely tested. No measured case had a halogen, a precursor or a large ligand, or was on Mo or a silicide.", "In all 26 whole reactions that were checked against tabulated enthalpies (of metal halides, carbonyls and RuO₄), all four methods put the way from the gaseous precursor to the film too far uphill, by a mean 1.6 to 1.9 eV a molecule (47% to 57% of the mean size). Their spread doesn't show this error, and how it's shared among the steps is unknown.", "That check is of clean faces. Among spectators only two values were checked, water's binding among O on Ru and CO's barrier to burning among O on Rh (with 0.44 of a layer, against the measured 0.5), and the mean absolute error was 0.18 eV (20% of the mean size) in rev-vdW-DF2, 0.33 (37%) in r²SCAN+rVV10, 0.18 (21%) in optB88-vdW and 0.27 (30%) in RPBE. These are too few for a pass.", "A lower arrangement may exist. A fragment that is no step's reactant has seldom had such a start.", "Of 161 random states and tops on covered faces, a search twice as long from another seed found one lower by over 0.1 eV for 29 (18%), by 1.12 eV at most, and only a higher one for 25. It found one for 1 of the 2 that had none.", "In 14 random cases with no spin in the narrower cells, VASP's r²SCAN+rVV10 gave the saddles' heights over their two ends within 0.008 eV of this program's on average (1.0% of their mean size), and 0.04 eV at worst."], "outcome": "Its barrier is unknown, which doesn't show that the step is slow. The search with the potential found no path from these reactants to these products. That may mean that the layer leaves it no room or reacts with it, or only that the search failed.", "notes": ["Ti(CH3)Cl3* is bound differently on the clean face (Ti to 4 Al and 1 Ti; C to 1 Al; Cl to 1 Al (×3)), so the two faces' values are of unlike states."], "doubts": ["Some of these results are doubtful; see the notes after them."], "notes_on_the_results": {"doubts": ["Ti(CH3)Cl3*, with the layer, moves an atom of the slab by about 1.53 Å, so it doesn't simply lie on the face as that was cut.", "In rev-vdW-DF2 1 of 5 starts of Ti(CH3)Cl3* didn't stay as they were. The lowest of those moved an atom of the surface by 2.6 Å, 1.81 eV above the given state."]}, "run_times": ["a search for a fragment's layers with the learned potential PET-MAD (108 atoms): 3,457 s on 16 vCPUs (AMD EPYC).", "anneals by molecular dynamics, and relaxations with a learned potential, and not DFT (98 atoms): 117 s on one shared H100.", "relaxations with a learned potential, and not DFT (98 atoms): 2 s on one shared H100.", "rev-vdW-DF2 relaxation of a slab in our DFT code, 2 runs (98 atoms): 88 to 114 s each on 16 vCPUs (AMD EPYC).", "rev-vdW-DF2 single point on a slab in our DFT code, with a search for lower electronic states (98 atoms): 217 s on 16 vCPUs (AMD EPYC).", "a search for a fragment's poses with the learned potential PET-MAD (92 atoms): 869 s on 16 vCPUs (Intel Xeon).", "a search for a step's saddles with the learned potential PET-MAD, 2 runs (92 to 106 atoms): 1,381 to 4,321 s each on 16 vCPUs (AMD EPYC, Intel Xeon).", "a search for a fragment's poses among spectators with the learned potential PET-MAD (106 atoms): 1,021 s on 16 vCPUs (Intel Xeon)."]}